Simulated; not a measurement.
{"material": "amorphous Ge₃₈Sb₂₆Se₃₆", "family": "infrared chalcogenide glasses", "design": {"base": "Ge", "second": "Sb", "second_percent": 26, "third": "Se", "third_percent": 36, "fourth": null, "fourth_percent": 0}, "nominal_atomic_percent": {"Ge": 38.0, "Sb": 26.0, "Se": 36.0}, "method": "One cell of this glass, which learned potentials quenched from the melt and DFT then relaxed. One cell's values scatter about the glass's. The melts were cooled under a load, which was chosen to bring six trial glasses near their measured densities. So fast a quench leaves more disorder than a real glass has, and the composition may really crystallise or unmix. VASP then calculated the cells in r²SCAN+rVV10 at one k-point, without spin. A cell counts as relaxed if no force is over 0.15 eV/Å. A learned potential proposes how the ions follow a strain or a field, and directions in which it slides are pinned. That can leave one cell's modulus a fifth too high. The moduli are Voigt's averages, an upper bound. Neighbours are counted within 0.4 Å of the sum of their covalent radii but not across four-membered rings, and their means are over the atoms. The mean bond length averages each kind of bond's median. The formation energy is from the elements' crystals and molecules, whose runs had their own cutoff and k-meshes, with no correction. The electrons' responses are plain r²SCAN's. The spectrum is of independent electrons on a finer mesh, with the empty bands raised by HSE06's shift. Tauc's line is fitted where α is 100,000 to 400,000 per cm. The index is at 1550 nm, from that spectrum alone. The index leaves out the defects' absorption, below the Tauc gap or under 0.25 eV in r²SCAN. A nearly gapless cell's index can be a fifth from the others'.", "check_against_measurements": {"summary": "Against measurements on chalcogenide films and glasses, this method's mean error, and its root-mean-square error in a change, were: density 3% low and 4% (32 cases, and 1 with no value); Young's modulus 14% low and 20% (32 cases); index 7% high and 11% (18 cases); dielectric constant κ 4% high and 24% (8 cases, and 2 with no value); Tauc gap 22% low and 29% (27 cases). Over amorphous materials of all sorts, they were 1% high and 2% for 50 bond lengths, and 1% high and 13% for 53 coordination numbers. Between like materials the Tauc gap did no better than predicting no change. There were too few cases to judge dielectric constant κ. No formation energy or thermal conductivity was compared.", "properties": {"density": {"bar": "met", "least_change_taken_as_resolved": "10%"}, "Young's modulus": {"bar": "missed, with an error in a change of 20%, against a bar of 13% and 44% for predicting no change", "least_change_taken_as_resolved": "22%"}, "refractive index": {"bar": "missed, with an error in a change of 11%, against a bar of 3.5% and 22% for predicting no change", "least_change_taken_as_resolved": "13%"}, "mean bond length": {"bar": "missed, with an error in a change of 2.7% among films, against a bar of 2% and 22% for predicting no change", "least_change_taken_as_resolved": "4%"}, "mean coordination number": {"bar": "missed, with an error in a change of 13% (15% among films), against a bar of 10% and 69% for predicting no change", "least_change_taken_as_resolved": "17%"}}, "failed": {"Tauc gap, between like materials": "an error in a change of 29%, against a bar of 9% and 24% for predicting no change"}}, "doubts": ["Its gap in r²SCAN is under 0.25 eV on the spectrum's finer mesh, and defect levels often inflate such a cell's ε∞, which here is 16.2."], "atoms_in_the_cell": {"Ge": 38, "Sb": 26, "Se": 36}, "density_g_per_cm3": 5.16, "youngs_modulus_gpa": 34.045, "mean_coordination": 3.1, "mean_bond_length_angstrom": 2.591, "formation_energy_ev_per_atom": -0.044, "refractive_index": 4.259, "tauc_gap_ev": 0.6, "bulk_modulus_gpa": 22.364, "shear_modulus_gpa": 13.659, "electronic_dielectric_constant": 16.188, "hse06_gap_between_levels_at_gamma_ev": 0.713, "failures": [], "structure_from_the_learned_potential": {"cubic_cell_side_angstrom": 14.097, "positions_angstrom": {"Ge": [[5.684, 10.99, 9.613], [0.206, 3.193, 4.618], [7.503, 5.836, 3.285], [5.744, 4.822, 6.315], [1.647, 1.471, 10.714], [10.339, 8.129, 4.012], [6.127, 8.471, 0.191], [14.03, 4.512, 9.559], [12.492, 9.847, 12.12], [7.383, 8.424, 7.376], [5.667, 10.956, 0.379], [3.293, 7.598, 9.164], [0.469, 10.2, 3.208], [11.6, 6.905, 10.408], [9.07, 9.247, 11.05], [8.011, 7.348, 1.368], [6.513, 1.818, 3.679], [12.823, 9.563, 6.683], [13.136, 13.167, 11.404], [3.919, 4.67, 3.009], [12.396, 12.848, 4.559], [7.803, 13.952, 0.681], [3.84, 13.214, 5.079], [8.455, 2.032, 7.445], [3.838, 1.468, 0.723], [5.019, 10.957, 7.241], [7.921, 3.505, 2.557], [4.71, 5.529, 9.245], [4.136, 2.192, 3.153], [13.07, 12.412, 1.07], [0.526, 8.291, 0.533], [11.238, 5.876, 6.698], [10.804, 1.951, 5.387], [2.801, 3.496, 11.535], [6.508, 2.525, 6.008], [4.561, 5.049, 0.693], [2.877, 3.526, 13.942], [0.877, 3.966, 1.22]], "Sb": [[10.484, 2.659, 2.511], [2.764, 13.572, 9.327], [4.765, 12.487, 2.589], [10.3, 0.802, 0.271], [5.022, 13.105, 11.083], [3.59, 11.268, 12.771], [6.113, 1.36, 13.299], [0.236, 0.899, 12.964], [9.101, 0.322, 11.156], [9.032, 6.029, 13.332], [13.521, 8.141, 8.922], [10.839, 12.515, 8.19], [6.972, 3.993, 0.11], [10.776, 3.329, 7.693], [2.733, 10.992, 5.921], [13.567, 12.113, 7.222], [4.721, 9.925, 3.965], [11.61, 0.644, 9.788], [4.59, 9.08, 11.065], [11.166, 5.113, 1.081], [2.612, 1.437, 5.216], [0.703, 11.621, 9.886], [5.191, 6.544, 4.397], [4.431, 1.709, 7.441], [12.546, 6.875, 3.051], [7.399, 13.417, 3.264]], "Se": [[0.582, 12.522, 3.558], [13.328, 4.788, 13.812], [3.542, 4.514, 7.312], [11.897, 4.52, 10.623], [0.214, 8.608, 5.016], [0.49, 2.36, 8.797], [6.83, 10.414, 5.649], [12.052, 4.801, 4.59], [11.072, 12.894, 2.406], [4.035, 7.297, 0.121], [4.822, 8.316, 7.348], [1.621, 5.452, 2.98], [9.509, 0.045, 6.314], [6.82, 7.946, 11.973], [11.566, 7.728, 12.759], [9.125, 9.25, 2.278], [5.057, 3.841, 10.904], [13.024, 1.065, 5.489], [14.041, 2.142, 2.404], [11.711, 10.16, 9.906], [2.304, 13.802, 0.048], [0.704, 9.615, 12.493], [12.792, 9.83, 1.629], [7.75, 11.819, 13.63], [8.848, 6.597, 5.15], [9.384, 7.169, 9.693], [5.679, 13.459, 6.633], [2.3, 9.54, 1.927], [10.653, 9.851, 5.66], [7.392, 1.25, 9.408], [7.956, 10.498, 9.108], [6.94, 5.483, 8.279], [1.541, 5.471, 11.014], [11.609, 11.93, 12.936], [13.908, 5.792, 7.561], [9.479, 2.528, 12.474]]}}, "structure_relaxed_by_dft": {"cubic_cell_side_angstrom": 14.131, "positions_angstrom": {"Ge": [[5.66, 11.057, 9.563], [0.162, 3.19, 4.715], [7.592, 5.877, 3.22], [5.827, 4.909, 6.327], [1.6, 1.511, 10.784], [10.36, 8.156, 3.995], [6.185, 8.449, 14.051], [14.037, 4.551, 9.592], [12.534, 9.852, 12.253], [7.299, 8.486, 7.36], [5.616, 10.852, 0.363], [3.159, 7.702, 9.054], [0.537, 10.145, 3.332], [11.719, 6.956, 10.566], [9.009, 9.197, 11.132], [8.019, 7.362, 1.26], [6.59, 1.863, 3.675], [12.904, 9.606, 6.741], [13.163, 13.171, 11.48], [3.971, 4.698, 2.999], [12.464, 12.849, 4.612], [7.774, 13.961, 0.629], [3.704, 13.307, 4.976], [8.472, 1.897, 7.498], [3.823, 1.463, 0.783], [5.231, 11.323, 7.137], [8.009, 3.541, 2.516], [4.656, 5.618, 9.28], [4.185, 2.233, 3.195], [13.155, 12.371, 1.138], [0.455, 8.206, 0.677], [11.182, 5.793, 6.863], [10.705, 1.865, 5.317], [2.791, 3.524, 11.572], [6.587, 2.587, 6.022], [4.593, 5.089, 0.67], [2.894, 3.538, 13.996], [0.926, 3.981, 1.277]], "Sb": [[10.588, 2.674, 2.415], [2.79, 13.683, 9.397], [4.688, 12.649, 2.534], [10.293, 0.815, 0.192], [5.016, 13.136, 11.164], [3.515, 11.212, 12.673], [6.036, 1.368, 13.354], [0.205, 0.938, 13.042], [9.103, 0.271, 11.154], [8.925, 6.025, 13.154], [13.608, 8.272, 9.048], [10.883, 12.518, 8.258], [6.988, 3.977, 0.077], [10.819, 3.124, 7.738], [2.888, 10.998, 5.999], [13.661, 12.176, 7.39], [4.823, 10.052, 3.848], [11.623, 0.664, 9.84], [4.477, 9.17, 10.917], [11.21, 5.17, 1.006], [2.597, 1.559, 5.246], [0.836, 11.645, 10.028], [5.262, 6.574, 4.324], [4.405, 1.863, 7.444], [12.497, 6.723, 3.134], [7.374, 13.44, 3.228]], "Se": [[0.648, 12.486, 3.667], [13.475, 4.882, 13.9], [3.573, 4.566, 7.241], [11.949, 4.57, 10.734], [0.293, 8.584, 5.161], [0.487, 2.395, 8.821], [6.962, 10.473, 5.585], [11.897, 4.723, 4.707], [11.168, 13.036, 2.466], [4.07, 7.283, 14.062], [4.754, 8.42, 7.332], [1.68, 5.461, 3.035], [9.492, 14.03, 6.345], [7.013, 7.596, 11.897], [11.438, 7.803, 12.917], [9.167, 9.251, 2.204], [5.035, 3.796, 10.836], [13.012, 1.046, 5.53], [0.017, 2.136, 2.456], [11.816, 10.254, 10.011], [2.303, 13.869, 0.007], [0.696, 9.473, 12.637], [12.825, 9.833, 1.805], [7.653, 11.847, 13.548], [8.804, 6.7, 5.151], [9.559, 7.22, 9.682], [5.686, 13.643, 6.4], [2.348, 9.412, 2.047], [10.742, 9.892, 5.649], [7.337, 1.001, 9.392], [7.938, 10.43, 9.133], [6.935, 5.593, 8.341], [1.561, 5.515, 11.01], [11.647, 11.895, 13.117], [13.808, 5.874, 7.624], [9.431, 2.523, 12.437]]}}, "run_times": ["melt and quench on a learned NEP in LAMMPS, and an anneal on PET-MAD-S 1.6, 6 runs (100 atoms): 1,080 to 1,693 s each on 4 vCPUs (AMD EPYC).", "r²SCAN+rVV10 relaxation in VASP, 6 runs (100 atoms): 407 to 1,393 s each on 16 vCPUs (AMD EPYC, Intel Xeon).", "r²SCAN response to a field in VASP, 2 runs (100 atoms): 3,451 to 6,307 s each on 16 vCPUs (AMD EPYC).", "r²SCAN+rVV10 force constants in VASP (100 atoms): 397 s on 16 vCPUs (AMD EPYC).", "r²SCAN+rVV10 elastic constants in VASP, 6 runs (100 atoms): 704 to 1,231 s each on 16 vCPUs (AMD EPYC, Intel Xeon).", "HSE06 levels in VASP, 4 runs (100 atoms): 147 to 278 s each on 16 vCPUs (AMD EPYC, Intel Xeon).", "r²SCAN optical spectrum in VASP, 4 runs (100 atoms): 374 to 662 s each on 16 vCPUs (AMD EPYC, Intel Xeon).", "r²SCAN response to a field in VASP, with no result, 2 runs: 89 to 120 s each on 16 vCPUs (AMD EPYC, Intel Xeon)."]}